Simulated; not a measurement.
{"formula": "Co2O(PO4)", "space_group": "I4_1/amd", "property": "magnetic ordering temperature, exchange couplings and magnons", "method": {"name": "r²SCAN linear response, with a classical Monte Carlo", "program": "The DFT code and UppASD 6.0.2", "known_error": "For each of ten metals of 3d elements in our tests, it gave too high an ordering temperature, by a factor of up to two, and for SrFeO₃ by four."}, "notes": ["The spins are turned slightly, with all the electrons free to relax, and the energy is mapped on E = −Σ J e·e over pairs of unit vectors, so a positive J favours parallel spins.", "The response is on a k-mesh of 512 points, with 172 empty bands and a smearing of 0.1 eV.", "The response leaves out the U with which the crystal was relaxed.", "The Curie–Weiss temperature is much rougher than an ordering temperature, and can have the wrong sign where couplings compete.", "A coupling's neighbours are the number of such pairs that an atom of its first site has, on average.", "The remaining notes are on the crystal's structure and ground state.", "A real form can lie above another if it is made at high pressure or temperature. DFT can also misrank two forms, as r²SCAN puts rutile above anatase, and hcp Co above bcc.", "r²SCAN+U can choose the wrong magnetic order, or give one to a crystal that really has none."], "caution": "Some of these results are doubtful; see the notes after them.", "structure": {"origin_choice": 2, "cell": {"a": 5.371, "c": 12.04}, "sites": [["Co", "8c", 0, 0, 0], ["P", "4b", 0, 0.25, 0.375], ["O", "4a", 0, 0.75, 0.125], ["O", "16h", 0, 0.0099, 0.3058]], "relaxed_in": "r²SCAN+U (U = 2.3 eV on Co)", "starting_structure": "a calculated one from the Materials Project"}, "values": {"neel_temperature_K": 460, "mean_field_temperature_K": 647, "curie_weiss_temperature_K": -234, "model_keeps_the_order": true, "magnon_bandwidth_meV": 140, "fastest_magnon_speed_km_per_s": 34, "slowest_magnon_speed_km_per_s": 23, "mean_spins_with_what_they_induce_μB": {"Co": 3.2}, "chief_couplings": [{"pair": "Co–Co", "distance_Å": 2.69, "neighbours": 2, "spins": "parallel", "J_meV": 24.5}, {"pair": "Co–Co", "distance_Å": 3.56, "neighbours": 4, "spins": "opposed", "J_meV": -26.4}, {"pair": "Co–Co", "distance_Å": 6.44, "neighbours": 4, "spins": "opposed", "J_meV": -1.9}, {"pair": "Co–Co", "distance_Å": 7.12, "neighbours": 4, "spins": "parallel", "J_meV": 1.1}, {"pair": "Co–Co", "distance_Å": 7.12, "neighbours": 4, "spins": "parallel", "J_meV": 0.1}]}, "ground_state": {"method": "r²SCAN+U", "program": "dft", "energy_above_hull_meV_per_atom": 43, "magnetic_order": "antiferromagnetic"}, "notes_on_the_results": {"notes": ["An oxide or a halide without a gap is often a false metal, whose couplings can be far from the real crystal's.", "In this calculation it is a metal.", "All of one atom's couplings add up to: Co +167 meV. In such a sum each counts as positive where it favours this order. The model fades them out between 7 and 14 Å, and each sum is of the faded ones, though the chief couplings are given whole. In the model, parallel spins lie 114 meV per spin above this order, with the structure held.", "In the model this order is stable against every small turn, so no spiral, canting or other order lies lower.", "The magnons are from linear spin-wave theory without anisotropy. The higher magnons would be broadened by the electrons' spin flips.", "The remaining notes are on the crystal's structure and ground state.", "One compound that might be among its lowest competing phases, Co₆(P₃O₁₀)(P₂O₇)₂ (from the Materials Project, space group P2_1/m, with 74 atoms in its primitive cell), went uncalculated, so the energy above the hull may be too low.", "Another structure of this formula, one from the Materials Project in space group C2/c, lies 23 meV per atom below the crystal.", "The crystal comes out as a metal with its U, which suits insulators: a U favours moments, and an order of charges or orbitals that would open a gap can be missed."]}, "run_times": {"this_property": ["r²SCAN single point (16 atoms, 75 k-points, spin-polarised, light settings): 43 s on 4 vCPUs (AMD EPYC).", "r²SCAN single point with exchange couplings (16 atoms, 512 k-points, spin-polarised): 29 min on 16 vCPUs (AMD EPYC).", "UppASD, classical Heisenberg Monte Carlo temperature scan with the model's ground state and spin waves (4 spins and 520 couplings per cell, supercells of some thousands of spins): 29 s on 16 vCPUs (AMD EPYC).", "Together these used 7.9 vCPU-hours."]}}